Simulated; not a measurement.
{"formula": "Cs3Pr2TbTe6", "space_group": "C2/m", "property": "effective masses", "method": {"name": "r²SCAN+rVV10 without spin–orbit coupling or phonons, as the bare bands' conductivity masses, averaged over each edge's carriers at 300 K", "program": "Our DFT code and BoltzTraP2 26.3.1", "known_error": "We have no test with 4f electrons in the core, and in our tests against HSE06 with spin–orbit coupling, r²SCAN's mean masses were 8% off for the electrons of 12 semiconductors and 13% off for the holes of nine, which were mostly too light."}, "notes": ["A carrier's mass is the harmonic mean over directions.", "The distance to the next band is the least at one k-point, among the states within 0.1 eV of the edge.", "Spin–orbit coupling on its heavy atoms can change the masses markedly.", "Real 4f levels, which are left out, can lie within the gap, and then take the place of a band edge.", "Coordinates of k are in the reciprocal axes of the conventional cell.", "The remaining notes are on the crystal's structure and ground state.", "Pr and Tb are calculated as trivalent, with their 4f electrons held in the core, so those moments and levels are left out. Their PAW files are pslibrary's, regenerated with an added f projector that was set by agreement with VASP.", "The gap in r²SCAN+rVV10 is typically 20 to 30% too narrow, by our tests.", "With spin–orbit coupling a gap in r²SCAN+rVV10 is usually too narrow, so it needn't be nearer the real one than the gap without.", "The ground state's values with spin–orbit coupling are our DFT code's without it, plus the changes that VASP finds in r²SCAN, since our DFT code can't add it with our PAW files that hold 4f electrons in the core."], "caution": "The crystal's structure or ground state is in some doubt; see the notes after the results.", "values": {"electron_mass_mₑ": 0.47, "electron_masses_by_direction_mₑ": {"along b": 0.42, "along a": 0.42, "normal to the ab plane": 0.64}, "electron_density_of_states_mass_mₑ": 1.2, "effective_density_of_conduction_states_at_300_K_per_cm3": 3.4e+19, "conduction_bottom_at": "zone-boundary point k = (0, 1, 0)", "distance_to_the_next_conduction_band_eV": 0.26, "hole_mass_mₑ": 0.56, "hole_masses_by_direction_mₑ": {"along a": 0.4, "along b": 0.4, "normal to the ab plane": 2.5}, "hole_density_of_states_mass_mₑ": 1.1, "effective_density_of_valence_states_at_300_K_per_cm3": 2.9e+19, "valence_top_at": "Γ", "distance_to_the_next_valence_band_eV": 0.0}, "structure": {"cell": {"a": 7.98, "b": 13.823, "c": 9.267, "beta": 106.69}, "sites": [["Cs", "2a", 0, 0, 0], ["Cs", "4g", 0, 0.3302, 0], ["Pr", "4h", 0, 0.1663, 0.5], ["Tb", "2d", 0, 0.5, 0.5], ["Te", "4i", 0.2411, 0, 0.6973], ["Te", "8j", 0.2276, 0.3376, 0.6958]], "relaxed_in": "r²SCAN+rVV10", "starting_structure": "a calculated one from the Alexandria database"}, "ground_state": {"method": "r²SCAN+rVV10", "program": "our DFT code", "energy_above_hull_meV_per_atom": 3, "magnetic_order_without_4f_moments": "none"}, "notes_on_the_results": {"notes": ["Two bands meet at the valence top, to within 5 meV.", "The remaining notes are on the crystal's structure and ground state.", "The ground state's band edges weren't searched for again with spin–orbit coupling, so its gap with that may be too wide."]}, "run_times": {"this_property": ["Our DFT code, r²SCAN+rVV10 single point with band energies, 6 runs (12 atoms, 3×3×3 k-mesh): from 15 s (bands at 261 k-points) to 50 s (bands at 320 k-points) on 16 vCPUs, summing to 3.2 min.", "BoltzTraP2, band interpolation and Boltzmann transport (12 atoms, 6 bands, 778 irreducible k-points): 20 s on 4 vCPUs (AMD EPYC).", "Together these used 53 vCPU-minutes."]}}